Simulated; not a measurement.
{"title": "Diffusion of Re through ordered Ti₂CN, by Ti vacancies", "series": ["Guests in ordered Ti₂CN, on the Ti site", "Re in conducting nitrides, on a metal's site"], "method": "Plane-wave PAW DFT in our DFT code, in a neutral periodic cell of the ideal crystal, of fixed size, at 0 K, with no zero-point energy or spin–orbit coupling. The learned potential PET-OMat-S 1.0 proposed starting structures, and gives none of the values. r²SCAN relaxed them with quicker settings: a 2×2×2 k-mesh, a smearing of 0.2 eV, coarser grids, larger cores for a host's late metals, and plane waves that fade out around 390 eV. r²SCAN's energies are single points at those structures, on a 6×6×6 mesh (interpolated from a coarser one) with that cutoff at 510 eV and a search for lower electronic and magnetic states, and are extrapolated from a smearing of 0.1 eV to none. PBEsol, RPBE and optB86b-vdW gave single points on the coarse mesh, with spin only where r²SCAN has moments and with those structures stretched to each one's own lattice, and take r²SCAN's correction for the mesh.", "search": "The potential found 24 forms and tried 99 paths between them. r²SCAN then made 15 relaxations, screened the saddles that could matter by single points, and made 7 climbing-image elastic bands, from bent starts. No saddle's vibrations were calculated. The search allows one vacancy, within 5.4 Å of the guest, and at most one host atom on a wrong site, so it leaves out clusters of vacancies. This is diffusion through the perfect lattice, while in a real film grain boundaries are often much faster.", "definitions": "The migration barrier is the highest saddle of the lowest path found on which the guest can travel without end, over the defect's lowest form. The pair has to travel as a whole, so the vacancy must also get round the guest, or leave it and come back. A binding energy is positive where the two attract. The activation energies are the highest saddle over the lone guest on its site, with and without the cost of making the vacancy, and hold at low temperature while few guests are paired. But where a vacancy costs less than the binding energy, most guests on these sites are paired in equilibrium, so the one with equilibrium vacancies counts from the pair, and equals the migration barrier. Clusters aren't allowed for. A guest that prefers another sort of site has to pay that difference too. A removed host atom joins its own pure element (hexagonal close-packed Ti; diamond; N₂ gas), so energies for different sites aren't for one equilibrium. A relaxation volume is by how much the defect would swell the crystal at a fixed shape (which the bulk modulus also assumes), and directions are on the conventional cell's three axes.", "known_errors": "Against measurements, the main method's activation energies with equilibrium vacancies, taken at a pure element's chemical potential or midway between the two and not at these records' narrower limits, were 51% off on average (2.25 eV, and at worst 101% too high, for Mo in MoSi₂) for 10 cases in TiC, ZrC, NbC, NiAl, MoSi₂, TiSi₂, CoSi₂ and TiN, and 9 were too high. That misses our mark for the values. The other functionals erred alike. The cell's size and the search's limits explain a part. The rest, which wasn't tested, is probably that real samples are off stoichiometry, and diffuse by clusters of defects or along boundaries. So diffusion in a real film may be many decades faster. The barrier wasn't checked apart from the other terms. In tests, a final mesh 1.6 times as dense moved 9 barriers by 0.01 eV on average (0.4% of their size, and 0.03 eV at most), and 21 vacancies' formation energies by 0.03 eV on average (1.4% of their size, and 0.13 eV at most). Cells of twice the size moved 14 barriers by 0.09 eV on average (3.0% of their size, and 0.39 eV at most), and 12 vacancies' formation energies by 0.07 eV on average (2.3% of their size, and 0.29 eV at most). VASP in our DFT code's place moved 7 barriers by 0.01 eV on average (0.3% of their size, and 0.02 eV at most), and 4 vacancies' formation energies by 0.01 eV on average (0.3% of their size, and 0.02 eV at most). The search can miss a lower path or form. Of 53 routes that a test searched again, twice as hard and with other potentials, 4 ended with a saddle or a resting form over 0.1 eV lower, and 2 with one that much higher, by up to 23% of the barrier. Binding energies are less sure in proportion. The denser mesh moved 7 of them by 0.03 eV on average (9% of their size, and 0.06 eV at most), and the larger cells moved 10 by 0.04 eV (10%, and 0.14 eV at most).", "host": {"name": "ordered Ti₂CN", "structure": "rock salt with C and N in the γ-LiFeO₂ order, as a model of the random alloy", "space_group": "I4_1/amd (141)", "r²SCAN lattice constants, Å": [4.272, 4.272, 8.582], "r²SCAN bulk modulus, GPa": 280, "supercell": "128 sites, at least 12.08 Å from their images", "formation energy, eV per atom": {"r²SCAN": -1.54, "PBEsol": -1.47, "RPBE": -1.24, "optB86b-vdW": -1.49}, "r²SCAN mean Bader charges, e": {"Ti": 1.83, "C": -1.9, "N": -1.76}}, "values": {"migration barrier, eV": {"r²SCAN": 4.41, "PBEsol": 4.6, "RPBE": 4.16, "optB86b-vdW": 4.47}, "vacancy's formation energy, eV": {"against pure Ti": {"r²SCAN": 5.65, "PBEsol": 6.03, "RPBE": 5.2, "optB86b-vdW": 5.8}}, "activation energy with equilibrium vacancies, eV": {"against pure Ti": {"r²SCAN": 9.58, "PBEsol": 10.11, "RPBE": 8.87, "optB86b-vdW": 9.77}}, "binding energy of the lowest pair, eV": {"r²SCAN": 0.48, "PBEsol": 0.52, "RPBE": 0.5, "optB86b-vdW": 0.5}, "activation energy at a fixed concentration of vacancies, eV": {"r²SCAN": 3.93, "PBEsol": 4.08, "RPBE": 3.66, "optB86b-vdW": 3.97}, "r²SCAN binding energy of a pair 5.25 Å apart, partly with the quicker settings, eV": 0.1, "the path's highest hop that moves the guest": {"in which": "the guest moves 3.06 Å", "its top over the lowest pair, eV": {"r²SCAN": 4.41, "PBEsol": 4.5, "RPBE": 4.16, "optB86b-vdW": 4.35}}, "directions": "That barrier is for travel along [1 0 0] or any equivalent. A vacancy that goes further than 5.4 Å from the guest wasn't tried, and might open more directions at that barrier.", "migration barrier in all three dimensions (an upper bound), eV": {"r²SCAN": 4.93, "PBEsol": 5.1, "RPBE": 4.63, "optB86b-vdW": 4.92}, "agreement": "r²SCAN, PBEsol, RPBE and optB86b-vdW put the migration barrier from 4.16 to 4.60 eV, a spread of 10% of r²SCAN's value."}, "rates": {"about": "Each is log₁₀ of a rate in s⁻¹, as ν exp(−E/kT) with that functional's energy. ν is 3.4 THz, the frequency in a sine-shaped well of the limiting hop's r²SCAN height, length and mass. That leaves out the entropy and the number of equivalent hops, which can add two or more decades, and an error of 0.1 eV is 0.75 decades at 400 °C.", "one pair's passages over the highest saddle": {"100 °C": {"r²SCAN": -47.1, "PBEsol": -49.6, "RPBE": -43.6, "optB86b-vdW": -47.9}, "400 °C": {"r²SCAN": -20.5, "PBEsol": -21.9, "RPBE": -18.6, "optB86b-vdW": -20.9}, "800 °C": {"r²SCAN": -8.2, "PBEsol": -9.1, "RPBE": -7.0, "optB86b-vdW": -8.5}}}, "the lowest form, in r²SCAN": {"form": "The guest is on a site of Ti, 0.2 Å from its centre. Empty site: Ti (2.8 Å from the guest).", "guest's nearest atoms' distances, Å": {"C": [1.95, 2.09, 2.17], "N": [2.15, 2.15, 2.39]}, "guest's Bader charge, e": 1.43, "guest's Bader volume, Å³": 12.3, "guest's moment, μB": 0.0, "relaxation volume, Å³": -2.1, "atoms around the guest (x y z from it, Å)": "C 0.00 -0.03 1.95; C 0.00 2.07 -0.27; N -2.14 -0.04 -0.20; N 2.14 -0.04 -0.20; C 0.00 -2.16 -0.21; N 0.00 -0.04 -2.39; Ti -2.13 0.02 1.94; Ti 2.13 0.02 1.94; Ti -2.08 2.06 -0.18; Ti 2.08 2.06 -0.18; Ti 0.00 -2.22 1.92; Ti -2.13 -2.16 -0.23; Ti 2.13 -2.16 -0.23; Ti 0.00 2.08 -2.38; Ti 0.00 -2.17 -2.35; Ti -2.12 -0.04 -2.41; Ti 2.13 -0.04 -2.41"}, "the highest saddle, in r²SCAN": {"on a hop in which": "the guest moves 3.06 Å", "guest's nearest atoms' distances, Å": {"N": [1.87, 1.87], "C": [2.13, 2.13]}, "guest's Bader charge, e": 1.46, "guest's Bader volume, Å³": 13.3, "guest's moment, μB": 0.0, "relaxation volume, Å³": 4.6, "atoms around the guest (x y z from it, Å)": "N 1.31 -0.34 1.29; N -1.31 -0.34 -1.29; C 0.99 1.60 -1.00; C -0.99 1.60 1.00; Ti 1.16 1.89 1.17; Ti -1.16 1.89 -1.17; C 1.04 -2.41 -1.04; C -1.04 -2.41 1.04; Ti -1.07 -2.47 -1.05; Ti 1.07 -2.47 1.05; Ti 1.06 -0.34 3.30; Ti -1.06 -0.34 -3.30; Ti 3.29 -0.34 1.10; Ti -3.29 -0.34 -1.10; C -1.05 -0.34 3.31; C 1.05 -0.34 -3.31"}, "path": {"about": "Energies here are r²SCAN's with the quicker settings, over form A, which is the lowest with the final ones. These hops can be repeated without end, and each round advances the guest by 2.14 Å along [1 0 0] on average.", "forms": {"A": {"energy, eV": 0.0, "form": "The guest is on a site of Ti, 0.2 Å from its centre. Empty site: Ti (2.8 Å from the guest)."}, "B": {"energy, eV": -0.03, "form": "The guest is on a site of Ti, 0.18 Å from its centre. Empty site: Ti (2.9 Å from the guest)."}, "C": {"energy, eV": 0.12, "form": "The guest is on a site of Ti, 0.13 Å from its centre. Empty site: Ti (2.9 Å from the guest)."}, "D": {"energy, eV": 0.16, "form": "The guest is on a site of Ti, 0.13 Å from its centre. Empty site: Ti (3.1 Å from the guest)."}, "E": {"energy, eV": 0.19, "form": "The guest is on a site of Ti, 0.11 Å from its centre. Empty site: Ti (3.0 Å from the guest)."}}, "hops": [{"from": "B", "to": "C", "in which": "an atom of Ti moves 2.88 Å", "top, eV": 3.89}, {"from": "C", "to": "D", "in which": "an atom of Ti moves 2.92 Å", "top, eV": 4.26}, {"from": "D", "to": "E", "in which": "an atom of Ti moves 2.84 Å", "top, eV": 4.33}, {"from": "E", "to": "D", "in which": "an atom of Ti moves 2.84 Å", "top, eV": 4.33}, {"from": "D", "to": "D", "in which": "the guest moves 3.06 Å", "top, eV": 4.34}, {"from": "D", "to": "C", "in which": "an atom of Ti moves 2.92 Å", "top, eV": 4.26}, {"from": "C", "to": "B", "in which": "an atom of Ti moves 2.88 Å", "top, eV": 3.89}]}, "run_times": ["r²SCAN relaxation of the perfect supercell, in our DFT code (128 atoms): 63 s on 16 vCPUs (AMD EPYC).", "r²SCAN single points at the full cutoff, on the fine mesh with a search for lower electronic states, and on the coarse mesh, in our DFT code, 2 runs (127 to 128 atoms): 909 to 1,407 s each on 16 vCPUs (AMD EPYC).", "single points in PBEsol, RPBE, optB86b-vdW, in our DFT code, 2 runs (127 to 128 atoms): 143 to 156 s each on 8 vCPUs (AMD EPYC).", "relaxations of a reference crystal or molecule in each functional, in our DFT code, 10 runs (2 to 8 atoms): 5 to 119 s each on 8 vCPUs (AMD EPYC).", "a search for forms and paths with the learned potential PET-OMat-S 1.0, which only proposes structures (127 atoms): 706 s on 8 vCPUs (AMD EPYC).", "a stretch of the search for the lowest path, which is many r²SCAN relaxations and elastic bands, in our DFT code (127 atoms): 154 s on one H100.", "r²SCAN single points at the full cutoff, on the fine mesh with a search for lower electronic states, and on the coarse mesh, in our DFT code, 6 runs (127 to 128 atoms): 40 to 46 s each on one H100.", "single points in PBEsol, RPBE, optB86b-vdW, in our DFT code, 2 runs (127 to 128 atoms): 13 to 32 s each on one H100.", "a search for single sites' forms with the learned potential PET-OMat-S 1.0, which only proposes structures, 2 runs (127 to 128 atoms): 61 to 212 s each on 4 vCPUs (AMD EPYC, Intel Xeon).", "r²SCAN relaxations of one site, in our DFT code, 2 runs (127 to 128 atoms): 229 to 420 s each on 8 vCPUs (AMD EPYC, AMD EPYC 9755)."]}